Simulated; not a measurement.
{"film": "amorphous In–Ga–Zn oxide (In:Ga:Zn = 2:2:1)", "defect": "one added H", "series": "Added H atoms in amorphous In–Ga–Zn oxide (In:Ga:Zn = 2:2:1), from site to site", "method": "Plane-wave PAW DFT in our DFT code, at the one k-point (¼, ¼, ¼) and at the film's own fixed lattice. r²SCAN found the structures, with the middle of a smooth cutoff at 330 eV in the searches and then at 540 eV. HSE06, DD-PBE0 and HISS are single points at those structures, at 510 eV. DD-PBE0 has 1/ε∞ = 0.278 of exact exchange, by the film's calculated ε∞, and HISS is a double range-separated hybrid. An even number of electrons was relaxed without spin, and then tested for a lower magnetic state in r²SCAN, but in the hybrids only at saddles with a narrow gap. \"HSE06, relaxed\" is no single point, but has each structure converged again in HSE06. At each charge DFT relaxed starting structures about the site, and for a full shell that stayed there a learned potential proposed more. The lowest form at the site was taken, which needn't be the lowest in the cell. Where hops were searched, it then settled, step by step, into any lower minimum that it reaches with its electrons kept, either over less than 0.2 eV or, if that minimum is no hop away, by a way no higher than its lowest hop. Values are for the settled form unless they say otherwise. H was searched throughout one sphere, of radius 3.5 Å about an O, so its forms lie at different places. At +1 it's a hydroxyl. At −1 it was searched as H⁻ on metal, and separately as a hydroxyl beside two electrons that metals trap within 4.2 Å of the H, and a level takes the lower of those in each method unless it says otherwise. That second search mostly began by drawing two metals together as the O between them made way. It had no learned potential, hops or settling, so how fast its form arises is unknown, and charge 0 wasn't started from it. A formation energy has the Fermi level at the conduction edge, counts O from ½O₂ and H from ½H₂ at rest, and has Kumagai and Oba's correction for a charge's images. A level (q/q′) is the Fermi level at which those charges tie. Levels are counted from the same method's conduction edge in the perfect cell, with its atoms at rest, so a negative one is in the gap and a positive one in the band. That edge is at Γ, from a 2×2×2 mesh. Electrons that spread over more than a quarter of the atoms are the band's, and give no value. Atoms' shares and charges, lengths and harmonic wavenumbers are r²SCAN's. A free energy adds the ideal gas and three modes for each atom that comes or goes, and no other change in the film's vibrations or edges. To see whether the glass itself had relaxed, each full shell's form was undone, with any missing O put back in the best of up to 25 holes. A form one hop away wasn't, and may include such a gain. It's the end of one of the lowest few hops, and others may end lower. In, Ga and Zn count as bonded to O within 2.65, 2.35 and 2.5 Å, and to H within 2.45, 2.2 and 2.25. A bond to O is broken or made if it passes that by 0.15 Å on both sides. Coordinates are in Å from the O, the vacant site, the H or the middle of two H.", "film's_making": "The film is modelled by 8 cubic, periodic and stoichiometric cells of 168 atoms, with no surface and no hydrogen of their own. A learned potential cooled each from a melt, at 10 K/ps from 1,900 to 700 K, at no pressure. r²SCAN relaxed the cells to zero pressure, though a cube keeps a shear stress of about 1 GPa, and aged them: it put a vacancy (neutral, and +2) or a proton at each O, or a hydride beside each metal atom, relaxed, undid that and relaxed again, and kept any form that was over 0.04 eV lower with no O–O or metal–metal bond. A wider search can still find lower ones. A sputtered or ALD film isn't made so, and its structure may differ.", "known_errors": "At 34 sites r²SCAN's search was repeated with twice the effort and another seed. Of their 60 forms, 49 kept their energy within 0.05 eV. Seven came out lower, by up to 0.4 eV (about 30% of r²SCAN's gap), and four higher, by up to 0.75. Forms in five compositions were relaxed again in cells eight times as large, in r²SCAN at the lower cutoff and with no new search. Some bare vacancies then gave their electrons to the band, and fell by 0.4 to 1.5 eV (30% of r²SCAN's gap or more), so the small cell can hold forms that a film wouldn't. They were all three neutral ones whose filled level lay within 0.3 eV of the conduction edge, three of 13 from there to 0.7, and seven of nine at +1 within 0.6, but none of 13 deeper forms. With electrons kept at the defect, 39 levels moved by 0.05 eV (root mean square; 4% of that gap), and 81 formation energies by 0.06, but 20 others, in which more than five atoms move over 0.5 Å, by 0.18 (15%). At the same structures, 16 r²SCAN levels differed in VASP by 0.04 eV, and 40 formation energies by 0.07 (root mean squares; 3 and 5% of the gap). From each method's conduction edge, 29 levels lay on average 0.57 eV higher in r²SCAN than in the RPA with G₀W₀'s edge, and 0.40 higher in HSE06 (19 and 14% of G₀W₀'s gap). DD-PBE0's and HISS's differed from the RPA's by 2 and 5% of it (root mean squares), though their gaps are 17% wider. Those tests were made before the hydroxyl was searched at −1. With about twice the starts its energy stayed within 0.05 eV at 17 of 24 sites, fell at six, by up to 0.3 eV (about 25% of r²SCAN's gap), and rose at one, by 0.4. A site then also starts from the whole cell's other minima, which lowered about one in eight, by a median of 0.3 eV and up to 1.2. Others may be missed by as much. In cells eight times as large, 20 forms with two electrons trapped beside one H were relaxed again too. Five of the nine whose filled level lay over r²SCAN's conduction edge or within 0.3 eV of it gave them to the band, but none of 11 deeper ones. With their electrons kept, their levels moved by 0.05 eV (root mean square; 3% of r²SCAN's gap). With the hydroxyl, 13 r²SCAN levels differed in VASP by 0.02 eV (2% of the gap), and 11 lay on average 0.57 eV over the RPA's, HSE06's 0.36 over, DD-PBE0's 0.04 under and HISS's 0.06 over (19, 12, 1 and 2% of G₀W₀'s gap). The correction for images puts its whole charge at the H, which by a model of two point charges lowers its level by about 0.02 eV.", "lab_check": "We found no measured thermodynamic level or formation energy of this defect in an amorphous film, so those and their trends with composition are unchecked. r²SCAN and HSE06 make H a shallow donor in crystalline ZnO, In₂O₃ and β-Ga₂O₃, as H or muonium is observed to be, while DD-PBE0 and HISS put its (+1/−1) level 0.3 eV under β-Ga₂O₃'s conduction edge. In dense amorphous InGaZnO₄ each method makes the lowest H⁺ stabler than the lowest H⁻ up to the conduction edge, in all eight cells, and in HSE06 no neutral atom was stable at any of 58 sites, as measured carriers and muons imply. A hydroxyl beside two trapped electrons, which was searched after that check, is stabler than the cell's lowest H⁺ at the edge in one of them in DD-PBE0 and HISS, and in none in r²SCAN or HSE06. With no bar set, H⁻'s filled level there (at the 50 or so sites where it stood out from the valence band) was on average 27% shallower in HSE06 than a measured state that grows with H but may be OH's, and 3 to 6% deeper in HISS and DD-PBE0. Five of hydrogen's harmonic wavenumbers in crystalline ZnO and In₂O₃ were 5.3% from measured ones in r²SCAN (root mean square, with the stretches' anharmonicity taken out), which just misses our bar of 5%. HSE06's gap of amorphous InGaZnO₄ is 21% under measured ones, and DD-PBE0's and HISS's are 8 to 9% over.", "cell": {"atoms": "In28 Ga28 Zn14 O98", "side_Å": 12.84, "film's_density_g/cm³": 5.88}, "site": "cell 3, site 164, an O that was chosen at random, apart from its cell's others", "cell's_gap_eV": {"r²SCAN": 1.36, "HSE06": 2.49, "DD-PBE0": 3.46, "HISS": 3.41, "HSE06, relaxed": 2.51}, "calculated_static_permittivity_in_the_correction": 12.5, "charges": [{"charge": "+1", "starting_structures": "55, of which 10 went to another place or bonding", "hydrogen_is": "a hydroxyl", "hydrogen": [{"nearest_O_Å": 0.976, "next_O_Å": 2.04, "between_those_O_Å": 2.93, "nearest_O's_metals": "Zn at 2.00 Å (4 O), In at 2.18 Å (6 O)", "Bader_charge_e": 0.6}], "from_the_chosen_site_Å": 1.16, "film's_change": {"furthest_move": "Zn by 0.78 Å", "move_over_0.5_Å": "1 Zn", "bonds_broken": "1 Zn–O", "bonds_made": "1 Zn–O"}, "atoms_within_3.5_Å_xyz": "H 0.00 0.00 0.00; O -0.34 -0.53 -0.75; O 0.02 1.74 1.07; Zn 0.87 0.11 -2.21; Zn -1.81 1.53 0.55; In -1.41 -2.30 -0.05; O 2.09 1.25 -1.29; O 2.34 -0.12 2.06; O -3.13 0.13 0.35; O -1.77 -1.73 2.00; In 3.23 1.04 0.50; Ga 0.89 3.29 0.59; In 1.20 1.37 2.99", "H's_wavenumbers_cm⁻¹": [3542, 1034, 653], "formation_energy_eV": {"r²SCAN": -1.13, "HSE06": -0.94, "DD-PBE0": -0.54, "HISS": -0.58, "HSE06, relaxed": -0.91}, "of_which_the_images'_correction_in_r²SCAN_eV": 0.11, "to_add_for_a_free_energy_eV": {"for its H, against 0.05 bar of H₂": {"100 °C": 0.44, "250 °C": 0.56}}}, {"charge": "0", "searched_without": "any start from the hydroxyl beside trapped electrons, which with one electron may be a form too, and the lowest", "starting_structures": "2, of which 2 gave electrons to the conduction band", "no_form": "r²SCAN found none here, and the hybrids weren't tried."}, {"charge": "−1", "searched_as": "H⁻ on metal", "starting_structures": "45, of which 9 went to another place or bonding and 6 gave electrons to the conduction band", "hydrogen_is": "H on metal", "hydrogen": [{"nearest_O_Å": 2.535, "its_metals": "In at 1.82 Å (5 O), In at 2.06 Å (5 O)", "Bader_charge_e": -0.4}], "from_the_chosen_site_Å": 2.55, "film's_change": {"furthest_move": "In by 0.33 Å"}, "atoms_within_3.5_Å_xyz": "H 0.00 0.00 0.00; In 0.80 -1.43 0.79; In -1.61 -0.48 -1.19; O -2.40 -0.18 0.79; O 2.33 -0.95 -0.74; O -1.05 -2.45 -0.01; O 1.99 1.58 0.95; O -1.19 1.35 -2.20; O -0.66 -1.68 2.56; O -0.48 -1.73 -2.57; Ga -2.39 -1.98 1.22; O -0.51 1.57 2.98; Zn -1.90 2.72 -0.90; O 2.24 -1.24 2.34", "H's_wavenumbers_cm⁻¹": [1458, 964, 592], "highest_filled_Kohn–Sham_level_with_over_8%_on_H,_where_near_or_over_the_valence_edge_eV": {"r²SCAN": -1.0, "HSE06": -1.89, "DD-PBE0": -2.82, "HISS": -2.69, "HSE06, relaxed": -1.92}, "formation_energy_eV": {"r²SCAN": 1.09, "HSE06": 0.96, "DD-PBE0": 0.55, "HISS": 0.58, "HSE06, relaxed": 0.93}, "of_which_the_images'_correction_in_r²SCAN_eV": 0.13, "a_lower_form_one_hop_away": {"hop": "from H on metal to a hydroxyl", "barrier_in_r²SCAN_eV": 1.26, "formation_energy_eV": {"r²SCAN": 0.84, "HSE06": 0.58, "DD-PBE0": 0.2, "HISS": 0.35, "HSE06, relaxed": 0.52}}, "to_add_for_a_free_energy_eV": {"for its H, against 0.05 bar of H₂": {"100 °C": 0.3, "250 °C": 0.42}}}, {"charge": "−1", "searched_as": "a hydroxyl beside two trapped electrons", "starting_structures": "100, of which 33 gave electrons to the conduction band, 7 trapped their charge elsewhere in the film and 19 went to another place or bonding", "hydrogen_is": "a hydroxyl", "hydrogen": [{"nearest_O_Å": 0.969, "next_O_Å": 2.12, "between_those_O_Å": 3.02, "nearest_O's_metals": "Zn at 2.07 Å (4 O), In at 2.22 Å (5 O), In at 2.32 Å (6 O)", "Bader_charge_e": 0.58}], "trapped_electrons": {"of_the_highest_filled_level": "In with 4 O has 25% (and gains 0.69 e), In with 5 O has 15% (and gains 0.35 e)", "closest_of_those_metals": "In–In at 2.79 Å, against 3.09 in the perfect film"}, "from_the_chosen_site_Å": 3.24, "film's_change": {"furthest_move": "O by 1.98 Å", "move_over_0.5_Å": "2 O and 1 Zn", "bonds_broken": "1 In–O and 1 Zn–O", "bonds_made": "1 In–O and 1 Zn–O"}, "atoms_within_3.5_Å_xyz": "H 0.00 0.00 0.00; O 0.31 -0.86 -0.31; O -0.41 2.07 -0.20; Zn -1.87 1.06 -1.03; Zn 2.26 -1.12 0.37; O 2.28 0.79 0.86; In 0.89 2.07 1.61; In -0.59 -2.79 0.30; O -1.48 -0.36 -2.45; In 0.47 -1.18 -2.61; O -0.12 0.81 3.02; O -3.19 0.45 0.22; O 2.30 -1.77 -1.69; Ga 0.65 3.23 -1.17; O 1.94 2.15 -1.96", "H's_wavenumbers_cm⁻¹": [3656, 860, 621], "trapped_electrons'_Kohn–Sham_level_eV": {"r²SCAN": -0.49, "HSE06": -1.09, "DD-PBE0": -1.95, "HISS": -1.62, "HSE06, relaxed": -1.16}, "formation_energy_eV": {"r²SCAN": 0.33, "HSE06": 0.17, "DD-PBE0": -0.24, "HISS": -0.16, "HSE06, relaxed": 0.13}, "of_which_the_images'_correction_in_r²SCAN_eV": 0.1, "to_add_for_a_free_energy_eV": {"for its H, against 0.05 bar of H₂": {"100 °C": 0.43}}, "relaxed_at_+1,_in_r²SCAN_at_the_lower_cutoff": {"over_the_form_given_at_+1_eV": 0.22, "film's_furthest_atom_from_its_first_place_Å": 1.04}}], "level_(+1/−1)_from_the_conduction_edge_eV": {"r²SCAN": 0.73, "HSE06": 0.56, "DD-PBE0": 0.15, "HISS": 0.21, "HSE06, relaxed": 0.52}, "that_level_with_each_form_at_−1_eV": {"searched as H⁻ on metal": {"r²SCAN": 1.11, "HSE06": 0.95, "DD-PBE0": 0.55, "HISS": 0.58, "HSE06, relaxed": 0.92}, "searched as a hydroxyl beside two trapped electrons": {"r²SCAN": 0.73, "HSE06": 0.56, "DD-PBE0": 0.15, "HISS": 0.21, "HSE06, relaxed": 0.52}}, "that_level_with_the_lower_forms_one_hop_away_eV": {"r²SCAN": 0.73, "HSE06": 0.56, "DD-PBE0": 0.15, "HISS": 0.21, "HSE06, relaxed": 0.52}, "stable_charge_at_the_conduction_edge,_before_any_hop": {"r²SCAN": "+1", "HSE06": "+1", "DD-PBE0": "+1", "HISS": "+1", "HSE06, relaxed": "+1"}, "those_methods_agree_on_it": true, "notes": ["In the second form at −1, the film doesn't go back once the defect is undone, but in r²SCAN stays 0.12 eV over where it began."], "note_on_the_runs": "A run of rough relaxations has up to four, with the time of all and the steps of the longest.", "run_times": ["rough r²SCAN relaxations of a search, in our DFT code, 31 runs (168 to 169 atoms): 45 to 628 s each on 8 vCPUs (AMD EPYC).", "relaxations with a learned potential, and not DFT, 2 runs (169 atoms): 7 to 9 s each on one shared H100.", "r²SCAN relaxation and single point, in our DFT code, 5 runs (168 to 169 atoms): 193 to 649 s each on 8 vCPUs (AMD EPYC, Intel Xeon).", "single points in HSE06, DD-PBE0, HISS, with the search for lower states, in our DFT code, 3 runs (168 to 169 atoms): 45 to 56 s each on one H200.", "HSE06 relaxation and single point, in our DFT code, 3 runs (168 to 169 atoms): 21 to 24 s each on one H200.", "r²SCAN force constants by finite differences, in our DFT code, 3 runs (169 atoms): 289 to 1,264 s each on 8 vCPUs (AMD EPYC, Intel Xeon).", "the molecule H₂ in each method, in our DFT code (2 atoms): 50 s on one H200.", "rough r²SCAN relaxations of a search, in our DFT code, 27 runs (168 to 169 atoms): 234 to 2,836 s each on 4 vCPUs (AMD EPYC, Intel Xeon).", "single points in HSE06, DD-PBE0, HISS, with the search for lower states, in our DFT code (169 atoms): 51 s on one H100.", "HSE06 relaxation and single point, in our DFT code (169 atoms): 30 s on one H100.", "single points in r²SCAN, HSE06, DD-PBE0, HISS, with the search for lower states, in our DFT code (168 atoms): 126 s on one H200.", "single points in HSE06, with the search for lower states, in our DFT code (168 atoms): 35 s on one H200."]}